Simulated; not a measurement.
{"formula": "MgSnTeO6", "space_group": "P321", "property": "refractive index and optical absorption", "method": {"name": "r²SCAN by independent particles, moved to HSE06's gap, without excitons, local fields, phonons or spin–orbit coupling", "program": "dft", "known_error": "In our tests on 54 crystals with direct gaps over 1.2 eV, it missed the refractive index measured below the gap by 3% on average, while Abbe numbers were about a quarter too high, and absorption near the edge was often only half the measured."}, "notes": ["If p, d or f levels of Te form a band edge, spin–orbit coupling mixes them, which can brighten a weak or forbidden transition, though not one that parity forbids, and can shrink the spread between polarisations.", "The remaining notes are on the crystal's structure and ground state.", "The gap in r²SCAN is typically 20 to 30% too narrow, by our tests."], "values": {"refractive_index_at_long_wavelengths": 1.86, "electronic_permittivity": 3.48, "refractive_index_at_589_nm": 1.89, "refractive_index_at_589_nm_by_polarisation": {"across c": 1.91, "along c": 1.86}, "birefringence_at_long_wavelengths": 0.05, "birefringence_at_589_nm": 0.051, "abbe_number": 42, "onset_of_direct_absorption_at_1_per_μm_eV": 4.38, "onset_above_band_gap_eV": 0.31, "onset_of_direct_absorption_at_10_per_μm_eV": 5.35, "direct_absorption_at_589_nm_per_μm": 0, "efficiency_of_an_ideal_solar_cell_0.5_μm_thick_by_direct_absorption_percent": 0.0}, "structure": {"cell": {"a": 8.748, "c": 4.696}, "sites": [["Mg", "3e", 0.3669, 0, 0], ["Sn", "3f", 0.6979, 0, 0.5], ["Te", "1a", 0, 0, 0], ["Te", "2d", "1/3", "2/3", 0.4879], ["O", "6g", 0.0937, 0.2105, 0.2246], ["O", "6g", 0.1227, 0.5845, 0.2639], ["O", "6g", 0.2211, 0.454, 0.7173]], "relaxed_in": "r²SCAN", "starting_structure": "a guess, made by putting other elements into another crystal's structure, and relaxing or resizing it with learned potentials"}, "ground_state": {"method": "r²SCAN", "program": "dft", "energy_above_hull_meV_per_atom": 0, "magnetic_order": "none"}, "notes_on_the_results": {"notes": ["Every transition is moved up by 1.10 eV, which makes the least direct gap 4.17 eV, as in HSE06. The band gap in HSE06 is 4.07 eV, and without phonons nothing is absorbed between the two.", "The transition across r²SCAN's least direct gap, at Γ, is weak: its Kane energy 2|p|²/m is 0.71 eV, as a mean over polarisations (0.06 across c and 2.0 along c). That is summed over the 4 transitions within about 0.03 eV of the lowest. The first transition at that point whose mean Kane energy is 1 eV or more lies 0.32 eV higher.", "Some polarisation reaches 1 per μm at 4.21 eV, and at 4.68 eV all of them do, a spread of 0.48 eV. By axis, it is first reached at 4.68 eV across c and 4.21 eV along c.", "The onsets share the error of HSE06's gap. In our tests on crystals other than halides to which it gave 4 to 6 eV, HSE06 missed 14 measured band gaps by 0.4 eV on average, nearly always too narrow, and 28 edges of absorption by as much, either way."]}, "run_times": {"this_property": ["HSE06 single point with band energies (27 atoms, 36 k-points, bands at 3 k-points): 85 s on 16 vCPUs (AMD EPYC).", "r²SCAN single point with independent-particle optics, 2 runs (27 atoms, 72 k-points): 38 s (1 k-point for the optics, 40 empty bands) and 41 min (72 empty bands) on 4 vCPUs (AMD EPYC).", "Together these used 3.2 vCPU-hours."]}}